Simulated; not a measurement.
{"material": "amorphous SiO₂/largely crystalline HfO₂ with an oxide layer of 75% Ti and 25% V", "family": "dipole layers between amorphous silica and largely crystalline hafnia", "design": {"dopant": "V", "codopant": "Ti", "share": 75}, "added_cations_1e14_per_cm2": {"Ti": 5.44, "V": 1.81}, "method": "Learned potentials made this structure. NEP89 quenched the two films, and PET-MAD relaxed them, and then, with every mass set to 25 u, melted the middle of the stack at 5000 K, held it at 3200 K for 4.5 ps, cooled it to 1400 K in 9 ps and then to 100 K, and relaxed it. r²SCAN at 500 eV (PAW, Γ point, dipole correction) then relaxed it for up to 12 steps, towards 0.12 eV/Å. Atoms tagged 0 stayed where the potentials put them, and those tagged 2 moved as one body. The undoped stacks' and crystalline oxides' values were calculated beforehand in the DFT code, with the same PAW files. A threshold shift is the vacuum step of a blank, which is the same stack with a layer of HfO₂, less this stack's.", "check_against_measurements": "This method missed its check: for six elements, differences between mean shifts were 0.32 V off, where 0.25 was allowed and predicting no change gives 0.44. That supports a large change's direction, and not its size. The other quantities are unchecked. Measured with Ti alone, in other stacks: about +0.25 V for 1 nm of its oxide (Maeng et al., Applied Physics Letters 96, 082905, 2010). No measured shift was compared for V.", "limits": "There is no silicon channel, gate metal or fixed charge, and the layer was put at the interface by hand. The potentials have no explicit long-range electrostatics. PET-MAD's energies favour large dipoles more than r²SCAN's do, so it probably exaggerates differences between layers. The slab's free faces can set its gap. The melt's height is fixed by an assumed volume for each oxide, which the added thickness mostly repeats.", "note": "This is one small glass. Its step scatters from glass to glass by 0.6 to 1.2 V, depending on the layer, so only the mean of many is a prediction. A state's shares are as the DFT code divides it among the atoms, and another division would give other shares.", "zero_of_the_shifts": "The blank only adds HfO₂ to HfO₂, which should shift nothing, yet its vacuum step lies 0.26 ± 0.05 V from that of the stack with no layer, for an unknown cause. So the zero of these shifts is unsure by about that much, and those from the blank were mostly more negative than the measured ones. This layer's mean shift is negative from the blank and positive from the stack with no layer, so the calculation doesn't show which way it moves a threshold.", "threshold_shift_of_all_cells_V": {"mean": -0.18, "standard_error": 0.066, "cells": 126, "mean_from_the_stack_with_no_layer": 0.095}, "r2SCAN": {"vacuum_step_hafnia_less_silica_eV": -1.39, "slab_gap_eV": 2.511, "highest_filled_state_shares": {"Si": 0.0, "O": 0.95, "Hf": 0.05, "V": 0.0, "Ti": 0.0}, "lowest_empty_state_shares": {"Si": 0.01, "O": 0.26, "Hf": 0.01, "V": 0.69, "Ti": 0.02}, "threshold_shift_V": -0.692, "largest_force_left_eV_per_angstrom": 0.09, "dopants": {"Ti": {"effective_coordination_number": 4.07, "oxygen_bond_angstrom": 1.848, "share_of_its_oxygens_on_Si": 0.3, "share_of_its_oxygens_on_Hf": 0.55}, "V": {"effective_coordination_number": 3.64, "oxygen_bond_angstrom": 1.71, "share_of_its_oxygens_on_Si": 0.29, "share_of_its_oxygens_on_Hf": 0.43}}, "Si_O_Si_bridges": 44, "oxygens_on_one_Si": 8, "O_O_bonds": 0}, "structure_from_the_learned_potentials": {"cell_angstrom": [10.5, 10.5, 29.0], "elements": "Si Si Si O O Si O Si O O O O O Si O Si O Si O O O Si O O Si O O O O O Si Si Si O Si Si O Si O O O O Si O Si O O O O O Si Si O O O Si Si O O O Si O O Si O O O O O O O O Hf O O O Hf O O O O O O O O O O O Hf Hf O O O O Hf O Hf Hf Hf Hf Hf O O O O Hf O Hf O Hf Hf O O O O Hf O O Hf O Hf Hf Hf O O Hf Hf O Hf Hf O O O O Hf O O O O O O O O O V O O O O O O O Ti O Ti O Ti V O Ti O O O Ti O O O Ti O", "tags": "1000001001111010101000100000111111001100000110100011111111101111011010001222122122122221111112211121212112121222112111222112211122122121112212211111111111111111111111111", "positions_angstrom": [[4.392, 5.968, 11.843], [4.351, 6.326, 8.72], [2.448, 8.462, 7.871], [2.838, 4.144, 6.031], [7.627, 9.33, 5.173], [5.653, 1.527, 7.62], [5.226, 0.686, 8.914], [7.677, 0.293, 5.868], [6.146, 0.677, 6.301], [1.83, 2.539, 11.911], [8.544, 5.783, 12.293], [4.08, 6.184, 10.296], [4.692, 7.41, 12.488], [7.079, 5.138, 5.973], [8.106, 0.222, 11.8], [1.261, 4.443, 6.281], [2.478, 3.496, 9.607], [0.442, 7.311, 6.222], [5.848, 9.682, 12.871], [1.574, 8.473, 6.488], [0.241, 3.421, 5.48], [9.214, 2.897, 5.796], [0.602, 4.637, 12.891], [8.537, 1.519, 5.137], [8.112, 7.9, 5.803], [5.745, 7.101, 8.562], [7.882, 7.853, 7.424], [10.353, 6.924, 7.672], [0.043, 3.855, 10.418], [1.545, 7.247, 13.053], [0.394, 7.213, 9.243], [8.522, 1.653, 11.214], [1.799, 5.651, 13.331], [1.308, 5.994, 9.804], [7.291, 6.694, 8.413], [4.309, 4.074, 6.709], [7.873, 8.213, 12.096], [8.56, 7.023, 11.239], [3.362, 9.729, 8.219], [4.557, 2.524, 7.022], [8.149, 4.062, 5.412], [8.451, 0.153, 7.285], [8.473, 1.536, 8.154], [9.902, 7.549, 10.484], [3.986, 10.404, 9.538], [7.405, 5.312, 7.565], [1.392, 8.469, 9.108], [3.285, 7.091, 7.785], [7.002, 2.208, 8.224], [9.685, 7.836, 5.369], [7.479, 9.632, 12.786], [0.405, 3.33, 11.922], [7.749, 6.512, 9.931], [3.125, 5.229, 12.505], [9.67, 2.313, 12.201], [1.836, 8.76, 13.58], [4.539, 8.997, 12.204], [9.008, 1.389, 9.684], [4.689, 1.84, 13.166], [4.376, 4.826, 8.144], [2.963, 2.476, 10.745], [7.016, 3.474, 13.933], [2.981, 0.938, 10.249], [1.196, 4.426, 9.446], [0.984, 4.418, 7.9], [4.492, 9.309, 10.615], [3.103, 9.442, 12.82], [9.368, 2.627, 7.394], [8.079, 9.96, 14.274], [7.318, 6.586, 5.239], [1.026, 5.926, 5.643], [5.529, 4.662, 5.784], [1.449, 9.559, 19.733], [3.768, 6.331, 22.041], [6.255, 1.084, 23.8], [3.768, 9.83, 22.042], [6.268, 2.946, 19.735], [6.297, 6.331, 21.843], [1.05, 6.327, 21.864], [5.064, 4.558, 20.25], [6.254, 4.582, 23.797], [3.455, 1.077, 23.861], [7.79, 1.038, 16.87], [8.694, 8.078, 23.863], [1.009, 4.577, 23.82], [6.255, 8.087, 23.793], [9.024, 2.824, 22.048], [4.741, 8.255, 16.237], [6.256, 9.896, 19.76], [6.427, 6.822, 16.661], [8.056, 9.388, 18.998], [10.496, 4.516, 20.079], [5.074, 6.108, 17.86], [6.296, 9.838, 21.839], [2.306, 6.328, 23.444], [2.333, 7.047, 17.061], [1.056, 6.317, 19.776], [9.106, 4.588, 18.05], [10.142, 1.075, 22.343], [9.072, 0.826, 18.647], [7.547, 9.829, 23.428], [5.186, 8.168, 20.138], [1.051, 9.829, 21.862], [7.484, 1.223, 19.763], [2.597, 5.166, 19.428], [2.306, 2.826, 23.443], [0.478, 9.63, 13.528], [10.139, 4.575, 22.346], [7.82, 4.024, 19.374], [7.547, 6.328, 23.43], [2.306, 9.828, 23.444], [9.024, 9.826, 22.046], [10.243, 6.386, 15.341], [2.34, 0.923, 19.784], [6.299, 2.827, 21.84], [1.031, 2.684, 19.68], [4.971, 1.072, 20.136], [5.47, 10.319, 17.899], [7.547, 2.825, 23.429], [3.454, 8.078, 23.86], [4.886, 4.58, 22.324], [6.508, 2.784, 16.113], [4.239, 6.301, 19.582], [1.052, 2.822, 21.861], [3.77, 2.829, 22.044], [9.233, 8.16, 17.898], [3.729, 1.152, 18.27], [7.362, 8.593, 16.646], [4.885, 8.082, 22.322], [4.887, 1.08, 22.323], [9.897, 8.853, 16.118], [1.01, 8.079, 23.82], [8.693, 4.575, 23.861], [7.869, 4.109, 16.589], [10.14, 8.078, 22.346], [4.457, 3.039, 10.967], [10.373, 8.055, 20.118], [0.02, 6.352, 17.978], [1.011, 1.08, 23.82], [8.697, 1.074, 23.862], [5.623, 0.976, 15.409], [9.024, 6.327, 22.051], [3.453, 4.579, 23.858], [4.777, 3.496, 15.434], [3.101, 8.478, 16.63], [3.085, 1.172, 16.281], [2.232, 2.652, 18.025], [6.71, 6.212, 14.792], [7.182, 2.555, 11.29], [0.101, 1.117, 15.751], [2.496, 7.789, 19.836], [5.428, 2.556, 17.902], [3.89, 2.101, 14.815], [8.031, 6.471, 17.872], [1.393, 2.333, 16.25], [10.013, 2.604, 18.252], [7.211, 5.196, 13.448], [0.956, 5.821, 16.191], [5.705, 5.039, 12.249], [6.543, 10.268, 16.405], [2.869, 9.64, 17.96], [0.497, 4.19, 16.559], [10.325, 1.112, 20.263], [9.883, 10.119, 14.922], [2.157, 5.552, 14.914], [2.152, 2.819, 14.725], [2.27, 8.864, 15.162], [5.72, 2.981, 12.254], [0.031, 9.874, 18.329]]}, "structure_after_r2SCAN": {"cell_angstrom": [10.5, 10.5, 29.0], "elements": "Si Si Si O O Si O Si O O O O O Si O Si O Si O O O Si O O Si O O O O O Si Si Si O Si Si O Si O O O O Si O Si O O O O O Si Si O O O Si Si O O O Si O O Si O O O O O O O O Hf O O O Hf O O O O O O O O O O O Hf Hf O O O O Hf O Hf Hf Hf Hf Hf O O O O Hf O Hf O Hf Hf O O O O Hf O O Hf O Hf Hf Hf O O Hf Hf O Hf Hf O O O O Hf O O O O O O O O O V O O O O O O O Ti O Ti O Ti V O Ti O O O Ti O O O Ti O", "tags": "1000001001111010101000100000111111001100000110100011111111101111011010001222122122122221111112211121212112121222112111222112211122122121112212211111111111111111111111111", "positions_angstrom": [[4.46, 5.859, 11.834], [4.351, 6.326, 8.72], [2.448, 8.462, 7.871], [2.838, 4.144, 6.031], [7.627, 9.33, 5.173], [5.653, 1.527, 7.62], [5.239, 0.665, 8.909], [7.677, 0.293, 5.868], [6.146, 0.677, 6.301], [1.818, 2.476, 11.89], [8.572, 5.586, 12.238], [4.116, 6.12, 10.299], [4.811, 7.303, 12.462], [7.079, 5.138, 5.973], [8.294, 0.047, 11.788], [1.261, 4.443, 6.281], [2.479, 3.39, 9.566], [0.442, 7.311, 6.222], [5.958, 9.589, 12.793], [1.574, 8.473, 6.488], [0.241, 3.421, 5.48], [9.214, 2.897, 5.796], [0.645, 4.554, 12.905], [8.537, 1.519, 5.137], [8.112, 7.9, 5.803], [5.745, 7.101, 8.562], [7.882, 7.853, 7.424], [10.353, 6.924, 7.672], [0.076, 3.858, 10.412], [1.615, 7.129, 13.104], [0.435, 7.159, 9.24], [8.555, 1.524, 11.213], [1.862, 5.534, 13.354], [1.405, 5.964, 9.773], [7.291, 6.694, 8.413], [4.309, 4.074, 6.709], [7.978, 8.046, 12.174], [8.604, 6.876, 11.246], [3.362, 9.729, 8.219], [4.557, 2.524, 7.022], [8.149, 4.062, 5.412], [8.451, 0.153, 7.285], [8.473, 1.536, 8.154], [9.948, 7.403, 10.501], [4.017, 10.358, 9.542], [7.405, 5.312, 7.565], [1.399, 8.445, 9.115], [3.285, 7.091, 7.785], [7.002, 2.208, 8.224], [9.685, 7.836, 5.369], [7.588, 9.497, 12.773], [0.408, 3.286, 11.902], [7.742, 6.494, 9.929], [3.192, 5.142, 12.521], [9.664, 2.279, 12.17], [1.932, 8.641, 13.602], [4.633, 8.89, 12.173], [9.028, 1.352, 9.67], [4.675, 1.649, 13.155], [4.376, 4.826, 8.144], [2.959, 2.402, 10.737], [7.006, 3.275, 13.897], [3.005, 0.855, 10.284], [1.246, 4.393, 9.437], [0.984, 4.418, 7.9], [4.529, 9.234, 10.591], [3.211, 9.308, 12.85], [9.368, 2.627, 7.394], [8.148, 9.818, 14.277], [7.318, 6.586, 5.239], [1.026, 5.926, 5.643], [5.529, 4.662, 5.784], [1.453, 9.272, 19.756], [3.789, 6.023, 22.054], [6.277, 0.777, 23.813], [3.79, 9.522, 22.056], [6.299, 2.65, 19.748], [6.319, 6.023, 21.856], [1.072, 6.019, 21.878], [5.084, 4.246, 20.256], [6.276, 4.274, 23.811], [3.477, 0.769, 23.874], [7.812, 0.778, 16.893], [8.716, 7.771, 23.877], [1.031, 4.27, 23.834], [6.276, 7.779, 23.806], [9.046, 2.516, 22.062], [4.776, 7.979, 16.271], [6.288, 9.598, 19.768], [6.437, 6.58, 16.646], [8.067, 9.083, 18.972], [10.518, 4.228, 20.088], [5.128, 5.847, 17.888], [6.318, 9.53, 21.852], [2.328, 6.02, 23.457], [2.358, 6.819, 17.066], [1.076, 6.037, 19.791], [9.141, 4.307, 18.02], [10.164, 0.768, 22.357], [9.103, 0.533, 18.662], [7.569, 9.521, 23.441], [5.215, 7.872, 20.143], [1.073, 9.521, 21.876], [7.507, 0.914, 19.769], [2.618, 4.898, 19.42], [2.328, 2.518, 23.457], [0.581, 9.519, 13.533], [10.161, 4.268, 22.359], [7.844, 3.713, 19.326], [7.569, 6.021, 23.444], [2.328, 9.52, 23.458], [9.046, 9.519, 22.06], [10.231, 6.07, 15.372], [2.354, 0.632, 19.804], [6.321, 2.519, 21.854], [1.045, 2.399, 19.697], [4.99, 0.776, 20.141], [5.506, 10.039, 17.905], [7.569, 2.517, 23.443], [3.476, 7.77, 23.873], [4.908, 4.272, 22.338], [6.54, 2.499, 16.126], [4.274, 6.003, 19.602], [1.073, 2.514, 21.875], [3.792, 2.521, 22.058], [9.262, 7.881, 17.843], [3.754, 0.867, 18.306], [7.413, 8.33, 16.6], [4.906, 7.774, 22.335], [4.909, 0.772, 22.337], [9.954, 8.594, 16.075], [1.032, 7.772, 23.834], [8.715, 4.267, 23.875], [7.982, 3.756, 16.54], [10.162, 7.77, 22.359], [4.436, 2.981, 10.997], [10.39, 7.767, 20.15], [0.058, 6.105, 17.975], [1.033, 0.772, 23.834], [8.719, 0.767, 23.876], [5.657, 0.712, 15.402], [9.046, 6.02, 22.065], [3.475, 4.272, 23.872], [4.798, 3.233, 15.459], [3.139, 8.236, 16.651], [3.119, 0.919, 16.31], [2.285, 2.385, 18.075], [6.747, 5.97, 14.791], [7.14, 2.305, 11.307], [0.141, 0.866, 15.822], [2.509, 7.518, 19.861], [5.477, 2.273, 17.907], [3.91, 1.852, 14.835], [8.062, 6.174, 17.802], [1.446, 2.079, 16.3], [10.056, 2.308, 18.266], [7.259, 4.991, 13.426], [0.981, 5.565, 16.21], [5.749, 4.894, 12.239], [6.584, 10.007, 16.416], [2.907, 9.372, 17.99], [0.568, 3.925, 16.602], [10.346, 0.798, 20.272], [9.948, 9.908, 14.928], [2.199, 5.358, 14.934], [2.182, 2.58, 14.762], [2.348, 8.703, 15.189], [5.706, 2.808, 12.274], [0.049, 9.57, 18.328]]}, "run_times": ["melt and quench of 2 cells with the learned potential PET-MAD, 64 runs (169 atoms): 1,965 to 6,290 s each on 4 vCPUs (AMD EPYC, Intel Xeon).", "r²SCAN relaxation, 128 runs (169 atoms): 113 to 1,026 s each on 16 vCPUs (AMD EPYC, Intel Xeon).", "HSE06 single point, 4 runs (169 atoms): 698 to 1,092 s each on 16 vCPUs (AMD EPYC, Intel Xeon)."]}